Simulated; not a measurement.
{"formula": "LaBiO3", "space_group": "C2/c", "property": "refractive index and optical absorption", "method": {"name": "r²SCAN by independent particles, moved to HSE06's gap, without excitons, local fields, phonons or spin–orbit coupling", "program": "dft", "known_error": "In our tests on 54 crystals with direct gaps over 1.2 eV, it missed the refractive index measured below the gap by 3% on average, while Abbe numbers were about a quarter too high, and absorption near the edge was often only half the measured."}, "notes": ["If p, d or f levels of Bi form a band edge, spin–orbit coupling mixes them, which can brighten a weak or forbidden transition, though not one that parity forbids, and can shrink the spread between polarisations. r²SCAN misplaces the f levels of La, so the transitions from or to them are unreliable.", "Coordinates of k are in the reciprocal axes of the conventional cell.", "The remaining notes are on the crystal's structure and ground state.", "With spin–orbit coupling a gap in r²SCAN is usually too narrow, so it needn't be nearer the real one than the gap without."], "caution": "Some of these results are doubtful; see the notes after them.", "structure": {"cell": {"a": 10.964, "b": 6.591, "c": 11.242, "beta": 108.61}, "sites": [["La", "4c", 0.25, 0.25, 0], ["La", "4e", 0, 0.2439, 0.25], ["Bi", "8f", 0.1347, 0.3526, 0.6375], ["O", "8f", 0.074, 0.3449, 0.0788], ["O", "8f", 0.1491, 0.4564, 0.8185], ["O", "8f", 0.1819, 0.0482, 0.3651]], "relaxed_in": "r²SCAN", "starting_structure": "a calculated one from the Alexandria database"}, "values": {"refractive_index_at_long_wavelengths": 2.04, "electronic_permittivity": 4.18, "refractive_index_at_589_nm": 2.1, "refractive_index_at_589_nm_by_polarisation": {"along b": 2.07, "at 50° from a": 2.11, "at 31° from c": 2.13}, "birefringence_at_long_wavelengths": 0.055, "birefringence_at_589_nm": 0.063, "abbe_number": 25, "onset_of_direct_absorption_at_1_per_μm_eV": 4.35, "onset_above_band_gap_eV": 0.04, "onset_of_direct_absorption_at_10_per_μm_eV": 4.88, "direct_absorption_at_589_nm_per_μm": 0, "efficiency_of_an_ideal_solar_cell_0.5_μm_thick_by_direct_absorption_percent": 0.0}, "ground_state": {"method": "r²SCAN", "program": "dft", "energy_above_hull_meV_per_atom": 89, "magnetic_order": "none"}, "notes_on_the_results": {"notes": ["Every transition is moved up by 0.75 eV, which makes the least direct gap 4.31 eV, as in HSE06. That is also its band gap.", "The transition across r²SCAN's least direct gap, at the zone-boundary point k = (0.5, 0.5, −0.5), is weak: its Kane energy 2|p|²/m is 0.73 eV, as a mean over polarisations. The first transition at that point whose mean Kane energy is 1 eV or more lies 0.88 eV higher.", "Some polarisation reaches 1 per μm at 4.32 eV, and at 4.50 eV all of them do, a spread of 0.18 eV. The first polarisation lies at 48° from a and the last at 20° from c, 81° apart.", "Up to 11 eV, the mean ε₂, smoothed, has peaks of 6.7 at 7.2 eV and 6.6 at 8.5 eV.", "Spin–orbit coupling, which is left out, narrows the least direct gap by 0.13 eV, and may move the onsets by as much.", "The onsets share the error of HSE06's gap. In our tests on crystals other than halides to which it gave 4 to 6 eV, HSE06 missed 14 measured band gaps by 0.4 eV on average, nearly always too narrow, and 28 edges of absorption by as much, either way.", "The remaining notes are on the crystal's structure and ground state.", "The crystal's relaxation began in space group Cc with 20 atoms in the primitive cell, and ended within 0.03 Å of the higher symmetry of space group C2/c.", "Another structure of this formula, one built by analogy with a form of LaAsO₃, in space group P2_1/m, lies 10 meV per atom below the crystal.", "Without spin–orbit coupling, a wide gap in r²SCAN of an oxide of Bi is typically within about 10% of the measured edge of absorption."]}, "run_times": {"this_property": ["HSE06 single point with band energies (20 atoms, 15 k-points, bands at 6 k-points): 52 s on 16 vCPUs (AMD EPYC).", "r²SCAN single point with independent-particle optics, 2 runs (20 atoms, 63 k-points): 78 s (1 k-point for the optics, 88 empty bands) and 17 min (123 empty bands) on 4 vCPUs (AMD EPYC).", "Together these used 85 vCPU-minutes."]}}